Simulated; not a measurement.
{"formula": "Ba2PtAu3Ge4", "space_group": "P-4m2", "property": "relaxed structure and formation energy", "method": {"name": "r²SCAN", "program": "dft", "known_error": "On alloys and other crystals with few anions or none in our tests, it missed measured formation enthalpies by 0.05 eV per atom and volumes by 1.5% on average. Its competing phases and elements may have used any of our builds. Put on one zero, their energies agreed within 0.13 meV per atom in nine of ten, but about one magnetic run in fifty ended in another state."}, "notes": ["A learned potential took the relaxation's first steps, and DFT finished it. No distortion of lower symmetry was looked for, except any that an order of spins or orbitals brings, so the crystal may be unstable against one.", "The values with spin–orbit coupling rest on a further run, with no atom moved. All the others leave it out.", "The hull is built from a list of measured and predicted phases of these elements, in the same method. Most of those were relaxed by a learned potential and then loosely by DFT, which in a few left the potential's cell as it was.", "In our tests the cohesive energies of 22 transition metals missed by 0.4 eV per atom on average, and a compound carries its elements' errors in proportion.", "The states at the Fermi level are averaged over about 0.1 eV.", "A label such as Au1 counts that element's sites, in the structure's order.", "The formation energy is relative to bcc Ba, fcc Pt, fcc Au and diamond Ge.", "Our list of phases has no other structure of this formula, so none was compared."], "structure": {"cell": {"a": 4.623, "c": 10.472}, "sites": [["Ba", "2g", 0, 0.5, 0.25], ["Pt", "1a", 0, 0, 0], ["Au", "1b", 0.5, 0.5, 0], ["Au", "2g", 0, 0.5, 0.6255], ["Ge", "1c", 0.5, 0.5, 0.5], ["Ge", "1d", 0, 0, 0.5], ["Ge", "2g", 0, 0.5, 0.8851]], "relaxed_in": "r²SCAN", "before_relaxation": {"source": "a calculated one from the Alexandria database", "space_group": "P-4m2", "cell": {"a": 4.673, "c": 10.561}, "sites": [["Ba", "2g", 0, 0.5, 0.2493], ["Pt", "1a", 0, 0, 0], ["Au", "1b", 0.5, 0.5, 0], ["Au", "2g", 0, 0.5, 0.628], ["Ge", "1c", 0.5, 0.5, 0.5], ["Ge", "1d", 0, 0, 0.5], ["Ge", "2g", 0, 0.5, 0.8843]]}}, "values": {"formation_energy_eV_per_atom": -0.574, "energy_above_hull_meV_per_atom": 55, "cohesive_energy_eV_per_atom": 4.13, "band_gap_eV": 0.0, "states_at_fermi_level_per_eV_per_atom": 0.49, "unenhanced_sommerfeld_coefficient_mJ_per_K2_per_mol_of_atoms": 1.15, "density_g_per_cm3": 10.03, "volume_Å3_per_atom": 22.38, "magnetic_order": "none", "formation_energy_with_spin_orbit_eV_per_atom": -0.581, "band_gap_with_spin_orbit_eV": 0.0, "states_at_fermi_level_with_spin_orbit_per_eV_per_atom": 0.5, "dimensions_of_bonding": 3, "is_polar": false, "nearest_neighbours_Å": {"Au–Ge": 2.61, "Pt–Ge": 2.61, "Ba–Ge": 3.49}, "neighbours": {"Ba": "9 Ge (4 at 3.49, 4 at 3.56 and 1 at 3.82 Å), 2 Pt at 3.49 Å and 6 Au (2 at 3.49 and 4 at 3.52 Å)", "Pt": "4 Ge at 2.61 Å, 4 Au at 3.27 Å and 4 Ba at 3.49 Å", "Au1": "4 Ge at 2.61 Å, 4 Pt at 3.27 Å and 4 Ba at 3.49 Å", "Au2": "5 Ge (4 at 2.66 and 1 at 2.72 Å) and 4 Ba at 3.52 Å", "Ge1 and Ge2": "4 Au at 2.66 Å, 4 Ge at 3.27 Å and 4 Ba at 3.49 Å", "Ge3": "2 Pt at 2.61 Å, 3 Au (2 at 2.61 and 1 at 2.72 Å) and 5 Ba (4 at 3.56 and 1 at 3.82 Å)"}, "lowest_mixture_of_other_formulas": [{"formula": "BaAu3Ge", "space_group": "P4/nmm", "share_of_atoms": 0.5, "formation_energy_eV_per_atom": -0.582, "structure_is_by_analogy": true}, {"formula": "BaPtGe3", "space_group": "I4mm", "share_of_atoms": 0.5, "formation_energy_eV_per_atom": -0.676, "structure_is_from": "the Materials Project"}], "energy_above_that_mixture_meV_per_atom": 55}, "notes_on_the_results": {"notes": ["No lower state came from starting with parallel spins."]}, "run_times": {"relaxation_and_ground_state": ["The learned potential PET-MAD, first guess at the structure, which DFT may not use (10 atoms): 11 s on 4 vCPUs (AMD EPYC).", "r²SCAN single point, 5 runs (10 atoms): from 11 s (144 k-points, light settings) to 22 s (144 k-points, spin-polarised, light settings) on 4 vCPUs (AMD EPYC), summing to 95 s.", "r²SCAN relaxation (10 atoms, 192 k-points, 5 steps): 11 s on 16 vCPUs (AMD EPYC).", "r²SCAN single point with band energies (10 atoms, 196 k-points, bands at 121 k-points): 14 s on 16 vCPUs (AMD EPYC).", "r²SCAN single point with density of states (10 atoms, 147 k-points, 1,176-point k-mesh for the density of states): 19 s on 16 vCPUs (AMD EPYC).", "r²SCAN+SOC single point with density of states (10 atoms, 147 k-points, 1,176-point k-mesh for the density of states): 51 s on 16 vCPUs (AMD EPYC).", "Together these used 32 vCPU-minutes."]}}